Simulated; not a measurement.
{"formula": "LiYGa4", "space_group": "P-6m2", "property": "relaxed structure and formation energy", "method": {"name": "r²SCAN", "program": "dft", "known_error": "On alloys and other crystals with few anions or none in our tests, it missed measured formation enthalpies by 0.05 eV per atom and volumes by 1.5% on average. Its competing phases and elements may have used one too. Put on one zero, their energies agreed within 0.13 meV per atom in nine of ten, but about one magnetic run in fifty ended in another state."}, "notes": ["A learned potential took the relaxation's first steps, and DFT finished it. No distortion of lower symmetry was looked for, except any that an order of spins or orbitals brings, so the crystal may be unstable against one.", "The hull is built from a list of measured and predicted phases of these elements, in the same method. Most of those were relaxed by a learned potential and then loosely by DFT, which in a few left the potential's cell as it was.", "In our tests the cohesive energies of 22 transition metals missed by 0.4 eV per atom on average, and a compound carries its elements' errors in proportion.", "The states at the Fermi level are averaged over about 0.1 eV.", "A label such as Ga1 counts that element's sites, in the structure's order.", "Our list of phases has no other structure of this formula, so none was compared."], "structure": {"cell": {"a": 4.297, "c": 6.911}, "sites": [["Li", "1a", 0, 0, 0], ["Y", "1b", 0, 0, 0.5], ["Ga", "2h", "1/3", "2/3", 0.1891], ["Ga", "2i", "2/3", "1/3", 0.2769]], "relaxed_in": "r²SCAN", "before_relaxation": {"source": "a measured one from the Crystallography Open Database", "space_group": "P-6m2", "cell": {"a": 4.317, "c": 6.872}, "sites": [["Li", "1a", 0, 0, 0], ["Y", "1b", 0, 0, 0.5], ["Ga", "2h", "1/3", "2/3", 0.1916], ["Ga", "2i", "2/3", "1/3", 0.2775]]}}, "values": {"formation_energy_eV_per_atom": -0.572, "energy_above_hull_meV_per_atom": 0, "cohesive_energy_eV_per_atom": 3.41, "band_gap_eV": 0.0, "states_at_fermi_level_per_eV_per_atom": 0.07, "unenhanced_sommerfeld_coefficient_mJ_per_K2_per_mol_of_atoms": 0.16, "density_g_per_cm3": 5.63, "volume_Å3_per_atom": 18.42, "magnetic_order": "none", "dimensions_of_bonding": 3, "is_polar": false, "nearest_neighbours_Å": {"Ga–Ga": 2.55, "Li–Ga": 2.8, "Y–Ga": 2.92}, "neighbours": {"Li": "12 Ga (6 at 2.80 and 6 at 3.13 Å) and 2 Y at 3.46 Å", "Y": "12 Ga (6 at 2.92 and 6 at 3.28 Å) and 2 Li at 3.46 Å", "Ga1": "4 Ga (3 at 2.55 and 1 at 2.61 Å), 3 Li at 2.80 Å and 3 Y at 3.28 Å", "Ga2": "4 Ga (3 at 2.55 and 1 at 3.08 Å), 3 Y at 2.92 Å and 3 Li at 3.13 Å"}, "lowest_mixture_of_other_formulas": [{"formula": "YGa2", "space_group": "P6/mmm", "share_of_atoms": 0.5, "formation_energy_eV_per_atom": -0.773, "structure_is_from": "the Materials Project"}, {"formula": "Li2Ga7", "space_group": "Cm", "share_of_atoms": 0.283, "formation_energy_eV_per_atom": -0.233, "structure_is_from": "the Materials Project"}, {"formula": "Li11Ga12", "space_group": "Pm", "share_of_atoms": 0.217, "formation_energy_eV_per_atom": -0.379, "structure_is_from": "our own calculations"}], "energy_above_that_mixture_meV_per_atom": -37}, "measured": ["Measured at an unlisted temperature: a = 4.317 Å and c = 6.872 Å (Fedorchuk et al., Zeitschrift für anorganische und allgemeine Chemie 629, 2470, 2003; COD 1533157). The relaxed volume is 0.4% smaller. In the measured cell, the relaxed fractional coordinates put every atom within 0.02 Å of its measured place.", "Measured: volume 18.48 Å³/atom (diffraction)."], "notes_on_the_results": {"notes": ["The formation energy is relative to bcc Li, hcp Y (ferromagnetic in r²SCAN, unlike the real metal; the moments lower it by about 40 meV per atom) and α-Ga.", "The relaxed crystal is itself among the listed phases, one from the Materials Project, and the Materials Project or the COD lists a sample in its space group.", "No moments survive from a start with parallel spins.", "It has no gap, as the valence and conduction bands overlap, by at least 0.61 eV."]}, "run_times": {"relaxation_and_ground_state": ["r²SCAN single point, 4 runs (6 atoms): from 6 s (320 k-points, light settings) to 13 s (1,008 k-points) on 4 vCPUs, summing to 34 s.", "r²SCAN relaxation (6 atoms, 486 k-points, 6 steps): 16 s on 4 vCPUs (AMD EPYC).", "r²SCAN single point with band energies, 2 runs (6 atoms, 486 k-points): 7 s (bands at 6 k-points) and 21 s (bands at 174 k-points) on 4 vCPUs (AMD EPYC).", "r²SCAN single point with band energies (6 atoms, 486 k-points, bands at 504 k-points): 12 s on 16 vCPUs (AMD EPYC).", "Together these used 8.4 vCPU-minutes."]}}